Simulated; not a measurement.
{"formula": "Rb3NpF8", "space_group": "I4/mmm", "property": "Bader charges", "method": {"name": "r²SCAN+U (U = 1 eV on Np), with Bader's analysis of the density", "program": "our DFT code", "known_error": "In our tests on over 100 crystals, our DFT code's and VASP's mean charges of an element differed by 0.01 e in the median, and by about 0.3 e at most, in perchlorates, where our DFT code's match a calculation with all the electrons."}, "notes": ["A Bader charge is not an oxidation state: in a salt it's usually smaller, and in an alloy it also counts how the atoms share the space.", "Our own script averages the atoms' charges, and gives any maximum of the density on a bond between two like atoms of a non-metal or metalloid to those atoms.", "The values leave out spin–orbit coupling.", "The remaining notes are on the crystal's structure and ground state.", "The ground state's moments on neptunium are the spins alone, without the orbital moments that spin–orbit coupling brings. The real moments on neptunium, and their order, may be quite different, or they may vanish.", "r²SCAN+U can choose the wrong magnetic order, or give one to a crystal that really has none."], "caution": "The crystal's structure or ground state is in some doubt; see the notes after the results.", "structure": {"cell": {"a": 6.165, "c": 12.08}, "sites": [["Rb", "2a", 0, 0, 0], ["Rb", "4d", 0, 0.5, 0.25], ["Np", "2b", 0, 0, 0.5], ["F", "16m", 0.2058, 0.2058, 0.3957]], "relaxed_in": "r²SCAN+U (U = 1 eV on Np)", "starting_structure": "a calculated one from the Alexandria database"}, "values": {"mean_charges_e": {"Rb": 0.92, "Np": 3.08, "F": -0.73}, "mean_basin_volumes_Å3": {"Rb": 25.4, "Np": 14.2, "F": 15.7}}, "ground_state": {"method": "r²SCAN+U", "program": "our DFT code", "energy_above_hull_meV_per_atom": 0, "magnetic_order": "ferromagnetic", "kind_of_order_is_decided_in_this_method": false}, "notes_on_the_results": {"notes": ["The basins leave out 6% of the cell, where the density is under 0.001 electrons per bohr³.", "The remaining notes are on the crystal's structure and ground state.", "The magnetic order is undecided, since the lowest states are too close to rank with confidence."]}, "run_times": {"this_property": ["Our DFT code, r²SCAN+U single point with Bader charges (12 atoms, 200 k-points, spin-polarised): 63 s on 4 vCPUs (Intel Xeon)."]}}